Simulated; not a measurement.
{"case": "C in place of Si at the interface of NiSi₂(111) on Si(111), type B", "method": "The results below are calculated by density functional theory, and not measured. Each follows the name of its functional. The learned potential PET-MAD relaxed 190 starting structures. From its lowest, r²SCAN in our DFT code (PAW, 500 eV, Gaussian smearing of 0.1 eV) relaxed 13 to 0.02 eV/Å on a shifted 3×3 k-mesh, and gave the listed sites' values on 6×6. The slab has a dipole correction. Its two ends are held, at the distance that PET-MAD's relaxation or else the clean cell gave, unless r²SCAN's stress across it was over 0.3 GPa and so reset that. HSE06, also in our DFT code, ran on the whole cell at r²SCAN's structures. Its value is its difference from r²SCAN on 4×4, added to r²SCAN's. Taking that on 3×3 instead moves the energies and shifts that are given by up to 0.05 eV. For 5 of HSE06's sites our DFT code warned that a state with a gap or unpaired electrons might lie lower, which wasn't pursued. Band edges are the bulk crystal's in the same functional, placed in the cell by the potential at its atoms. For the lower density, only each region's lowest site, and any undistorted rival of a distorted one, were relaxed again by r²SCAN in a wider cell, with spin where they had it and values on 3×3. The meshes leave a change of under about 0.03 eV between the densities unresolved. A site has spin only where a moment is given. Nothing has spin–orbit coupling.", "check_against_measurements": "This method failed its check against measurements: r²SCAN missed 14 segregation and partition energies at silicides and germanides by 0.46 eV (root mean square), against 0.28 eV for guessing zero, though nearly all of those rest on one study each and about half weren't at equilibrium. Its shifts at the lowest site missed 22 measured changes in the effective barrier, mostly at unknown densities of dopant, by 0.26 eV, against 0.29 eV for guessing no change, and had the right sign for only 11 of the 15 that were 0.1 eV or more. No measurement tested the segregation energy from the semiconductor's interior, which site is lowest, the barriers themselves, or any value in HSE06 or at the lower density.", "numerical_checks": "In 24 cases at contacts, r²SCAN single points in VASP came within 0.08 eV of our DFT code's for one segregation energy each and any shift, and a finer k-mesh moved those by up to 0.04 eV. A longer search found no lower site for that energy but for a form of Se in Si that only a dense sheet can take. A slab thinner by a fifth moved four dopants' energies at one contact by up to 0.07 eV from the semiconductor's interior and 0.13 eV from the metal's.", "limits": "This is one ordered interface at 0 K, with one dopant atom in each cell. It has no steps, dislocations, vacancies, clusters or second phases, which can dominate a real sample, and nothing tests whether so much of the dopant would dissolve.", "interface": "Calculated figures here are r²SCAN's, unless another method is named. NiSi₂ (fluorite type, space group Fm-3m, with a = 5.39 Å before straining) is laid with its (111) face on Si(111), and its [−1 0 1] direction along the semiconductor's [1 0 −1]. The semiconductor has r²SCAN's own lattice, and the contact is strained to fit it, by +1.1% both along that direction and across it. That leaves it under a mean tension of 2.2 GPa, which a relaxed film lacks. That stress lowers a dopant's energy inside the contact by about 0.07 eV for each 5 Å³ that it adds, and does the opposite for one that shrinks the crystal. The Si ends in a plane of 4 Si. The next plane has 4 Si, and the one over it 4 Ni. The bonds from the semiconductor to the contact, up to 1.2 times the sum of the covalent radii, are 4 Si–Si of 2.36 Å. In type B the silicide is turned by 180° about the normal. Each Ni atom at the interface has seven Si neighbours. The slab has 29 Å of the semiconductor under 14 Å of the contact. The contact's far face is held on the strained crystal's sites, and is bare. Hydrogen closes every bond of the semiconductor's far face. The learned potential PET-MAD searched over where each crystal ends and how the two lie, with single atoms of Ni and Si added or removed, and r²SCAN relaxed 3 of its lowest structures. The lowest with no twin inside the Si was taken. Short anneals with that potential then found no lower arrangement of the same atoms. The search may have missed a lower structure, and kept only abrupt ones, so any mixing or further reaction of the two crystals is left out. The structure wasn't compared with a measured one.", "definitions": "The segregation energy is that of the cell with C on the lowest site found at the interface, less that with it on the lowest found in one side's interior, both in place of Si. It is negative where the dopant prefers the interface, which reaches from about 4.5 Å under the boundary to 3.4 Å over it. The boundary is the height at which Si, below, meets NiSi₂. The energies in sites count from that lowest site at the interface. Every cell is neutral and has one dopant, so in an interior too the dopants form a sheet. Its carriers can pass to the other side, 1 to 2 nm away, so that reference isn't a bulk crystal's at a set Fermi level. The shift is the doped cell's barrier for electrons less the clean cell's, from the electrostatic potential at the deep atoms of each side, so that it includes any band bending in the first 1 to 2 nm. The barrier for holes changes by as much the other way. A barrier lies between the Fermi level and a band edge of bulk Si, and is negative where the Fermi level is in that band. C was also tried in place of Ni or as an interstitial, with DFT only where the potential put that near the lowest. Sites that replace different atoms are compared at the chemical potentials that the crystals Si and NiSi₂ set.", "warnings": ["Some of these results are doubtful; see the notes after them."], "dopant_density_in_1e14_per_cm2": 1.95, "segregation_energy_eV": {"from the interior of Si": {"r2SCAN": 0.02, "HSE06": 0.0}, "from the interior of NiSi₂": {"r2SCAN": -2.16, "HSE06": -2.19}}, "electron_barrier_shift_eV": {"r2SCAN": -0.01, "HSE06": 0.0}, "lowest_site_at_the_interface": {"relaxed_in": "r2SCAN", "place": "the first atomic layer of Si", "sort": "in place of Si", "height_over_the_boundary_A": -1.1, "neighbours": "4 Si at 2.01 to 2.07 Å", "replaces_atom": 78}, "partition_energy_eV": {"inside NiSi₂ less inside Si": {"r2SCAN": 2.18, "HSE06": 2.19}}, "barriers_eV": {"r2SCAN": {"clean": {"for electrons": 0.69, "for holes": 0.09}, "doped": {"for electrons": 0.68, "for holes": 0.1}}, "HSE06": {"clean": {"for electrons": 0.87, "for holes": 0.28}, "doped": {"for electrons": 0.87, "for holes": 0.28}}}, "at_a_lower_density_in_r2SCAN": {"dopant_density_in_1e14_per_cm2": 0.49, "segregation_energy_eV": {"from the interior of Si": -0.01, "from the interior of NiSi₂": -2.43}, "electron_barrier_shift_eV": 0.0, "neighbours_at_the_interface": "4 Si at 2.01 to 2.04 Å"}, "over_all_sorts_of_site_in_r2SCAN": {"lowest_sort": {"at the interface": "in place of Si", "inside Si": "in place of Si", "inside NiSi₂": "in place of Ni"}, "segregation_energy_eV": {"from the interior of Si": 0.02, "from the interior of NiSi₂": -1.59}, "electron_barrier_shift_eV": -0.01}, "sites": [{"relaxed_in": "r2SCAN", "place": "the interior of Si", "sort": "in place of Si", "height_over_the_boundary_A": -14.5, "neighbours": "4 Si at 1.98 to 2.08 Å", "replaces_atom": 36, "counts_as_the_interface": false, "energy_eV": {"r2SCAN": -0.02, "HSE06": 0.0}}, {"relaxed_in": "r2SCAN", "place": "the sixth atomic layer of Si", "sort": "in place of Si", "height_over_the_boundary_A": -8.3, "neighbours": "4 Si at 1.98 to 2.08 Å", "replaces_atom": 40, "counts_as_the_interface": false, "energy_eV": {"r2SCAN": -0.01}}, {"relaxed_in": "r2SCAN", "place": "the third atomic layer of Si", "sort": "in place of Si", "height_over_the_boundary_A": -4.3, "neighbours": "4 Si at 1.98 to 2.08 Å", "replaces_atom": 43, "counts_as_the_interface": true, "energy_eV": {"r2SCAN": 0.02, "HSE06": 0.04}, "electron_barrier_shift_eV": {"r2SCAN": -0.05, "HSE06": -0.05}}, {"relaxed_in": "r2SCAN", "place": "the second atomic layer of Si", "sort": "in place of Si", "height_over_the_boundary_A": -1.9, "neighbours": "4 Si at 1.98 to 2.07 Å", "replaces_atom": 77, "counts_as_the_interface": true, "energy_eV": {"r2SCAN": 0.01, "HSE06": 0.02}, "electron_barrier_shift_eV": {"r2SCAN": 0.03, "HSE06": 0.05}}, {"relaxed_in": "r2SCAN", "place": "the first atomic layer of Si", "sort": "in place of Si", "height_over_the_boundary_A": -1.1, "neighbours": "4 Si at 2.01 to 2.07 Å", "replaces_atom": 78, "counts_as_the_interface": true, "energy_eV": {"r2SCAN": 0.0, "HSE06": 0.0}, "electron_barrier_shift_eV": {"r2SCAN": -0.01, "HSE06": 0.0}}, {"relaxed_in": "r2SCAN", "place": "the interior of NiSi₂", "sort": "as an interstitial", "height_over_the_boundary_A": 6.8, "neighbours": "3 Si at 1.78 to 1.87 Å and 1 Ni at 1.91 Å", "counts_as_the_interface": false, "energy_eV": {"r2SCAN": 1.69}}, {"relaxed_in": "r2SCAN", "place": "the interior of NiSi₂", "sort": "in place of Si", "height_over_the_boundary_A": 7.4, "neighbours": "4 Ni at 2.12 to 2.49 Å and 3 Si at 2.38 to 2.41 Å", "replaces_atom": 105, "counts_as_the_interface": false, "energy_eV": {"r2SCAN": 2.21}}, {"relaxed_in": "r2SCAN", "place": "the interior of NiSi₂", "sort": "in place of Si", "height_over_the_boundary_A": 7.6, "neighbours": "3 Si at 2.00 to 2.13 Å and 1 Ni at 2.03 Å", "replaces_atom": 105, "moved_off_that_site_A": 0.8, "counts_as_the_interface": false, "energy_eV": {"r2SCAN": 2.17}}, {"relaxed_in": "r2SCAN", "place": "the interior of NiSi₂", "sort": "in place of Ni", "height_over_the_boundary_A": 7.7, "neighbours": "4 Si at 1.82 to 1.96 Å", "replaces_atom": 107, "moved_off_that_site_A": 1.1, "counts_as_the_interface": false, "energy_eV": {"r2SCAN": 1.59}}, {"relaxed_in": "r2SCAN", "place": "the interior of NiSi₂", "sort": "in place of Si", "height_over_the_boundary_A": 9.1, "neighbours": "2 Si at 1.90 to 1.92 Å and 3 Ni at 2.13 to 2.25 Å", "replaces_atom": 109, "moved_off_that_site_A": 1.0, "counts_as_the_interface": false, "energy_eV": {"r2SCAN": 2.16, "HSE06": 2.19}}], "change_in_an_electrons_potential_energy": {"about": "In r²SCAN, with the dopant on that lowest site: the median over the other atoms in slices of 4 Å, against the deep atoms of Si.", "height_over_the_boundary_A": [-30, -27, -22, -17, -14, -10, -6, -2, 2, 6, 10, 14], "eV": [0.0, 0.0, 0.0, 0.0, 0.0, -0.01, 0.04, -0.09, 0.04, 0.02, 0.01, 0.01]}, "structures": {"about": "Cartesian positions in Å, both relaxed in r²SCAN. The doped one has the lowest site at the interface, and began from PET-MAD's relaxed structure. Atoms count from 1.", "cell": [[7.6993, 0.0, 0.0], [-3.8496, 6.6678, 0.0], [0.0, 0.0, 59.7085]], "boundary_z": 38.21, "held_atoms": [1, 2, 8, 9, 15, 16, 22, 23, 29, 30, 31, 32, 111, 113, 114, 121, 123, 124, 131, 133, 134, 141, 143, 144], "clean": ["Si 3.845 2.228 7.995", "Si 5.770 3.340 8.754", "Si -1.931 3.341 11.108", "Si -0.007 4.453 11.895", "Si -0.009 4.453 14.251", "Si 1.916 5.565 15.037", "Si 1.914 5.565 17.394", "Si 1.922 5.563 7.995", "Si -0.003 0.006 8.755", "Si 7.693 0.007 11.109", "Si 1.918 1.119 11.895", "Si 1.916 1.119 14.252", "Si 3.841 2.231 15.037", "Si 3.839 2.231 17.394", "Si -0.003 2.229 7.996", "Si 1.921 3.341 8.756", "Si 1.919 3.341 11.110", "Si 3.843 4.453 11.896", "Si 3.841 4.453 14.252", "Si -1.934 5.565 15.037", "Si -1.935 5.565 17.394", "Si -1.929 5.562 7.995", "Si 3.846 0.006 8.754", "Si 3.843 0.007 11.109", "Si 5.767 1.119 11.895", "Si 5.766 1.119 14.251", "Si -0.009 2.231 15.037", "Si -0.011 2.231 17.394", "H 3.842 2.230 6.500", "H 1.920 5.561 6.500", "H 0.000 2.229 6.501", "H -1.929 5.562 6.500", "Si 7.688 0.009 18.180", "Si 7.686 0.010 20.537", "Si 1.911 1.121 21.322", "Si 1.910 1.122 23.679", "Si 3.834 2.234 24.465", "Si 3.832 2.234 26.822", "Si 5.756 3.346 27.607", "Si 5.755 3.346 29.964", "Si -0.020 4.458 30.750", "Si -0.023 4.459 33.107", "Si 1.902 5.571 33.892", "Si 5.763 3.343 18.180", "Si -1.938 3.343 20.537", "Si -0.013 4.455 21.322", "Si -0.015 4.456 23.679", "Si 1.909 5.567 24.465", "Si 1.907 5.568 26.822", "Si 7.681 0.012 27.607", "Si 7.680 0.012 29.964", "Si 1.905 1.124 30.750", "Si 1.902 1.125 33.107", "Si 3.826 2.237 33.892", "Si 3.839 0.009 18.180", "Si 3.837 0.010 20.537", "Si 5.761 1.121 21.322", "Si 5.759 1.122 23.679", "Si -0.016 2.233 24.465", "Si -0.018 2.234 26.822", "Si 1.907 3.346 27.607", "Si 1.905 3.346 29.964", "Si 3.829 4.458 30.750", "Si 3.827 4.459 33.107", "Si -1.948 5.571 33.892", "Si 1.914 3.343 18.180", "Si 1.912 3.344 20.536", "Si 3.836 4.455 21.322", "Si 3.834 4.456 23.679", "Si -1.941 5.567 24.465", "Si -1.943 5.568 26.822", "Si 3.831 0.012 27.607", "Si 3.830 0.012 29.964", "Si 5.754 1.124 30.750", "Si 5.752 1.125 33.107", "Si -0.023 2.237 33.892", "Si 1.907 5.567 36.251", "Si 7.682 0.010 37.032", "Si 7.652 0.027 39.392", "Ni 1.877 5.584 40.234", "Si 1.863 5.592 42.462", "Si 1.875 1.140 40.777", "Ni -0.063 4.481 43.215", "Si 3.831 2.233 36.251", "Si 5.757 3.344 37.032", "Si 5.728 3.361 39.393", "Ni 3.802 2.250 40.234", "Si 3.788 2.258 42.462", "Si -0.050 4.474 40.777", "Ni 1.862 1.147 43.215", "Si -1.943 5.567 36.251", "Si 3.832 0.010 37.032", "Si 3.803 0.027 39.393", "Ni -1.973 5.584 40.235", "Si -1.987 5.591 42.462", "Si 5.725 1.140 40.777", "Ni 3.787 4.481 43.215", "Si -0.018 2.233 36.251", "Si 1.907 3.344 37.032", "Si 1.878 3.361 39.392", "Ni -0.048 2.250 40.234", "Si -0.062 2.258 42.462", "Si 3.800 4.474 40.777", "Ni 5.712 1.147 43.215", "Si 5.732 1.135 45.525", "Si 1.866 3.367 43.935", "Ni 3.811 0.021 46.274", "Si 3.834 0.008 48.603", "Si -0.035 2.242 47.041", "Ni -1.935 5.562 49.360", "Si -1.929 5.558 51.691", "Si 5.766 1.115 50.157", "Ni 3.845 4.446 52.450", "Si 3.846 0.001 53.209", "Si 3.808 4.469 45.525", "Si 3.790 0.034 43.935", "Ni 1.886 3.355 46.274", "Si 1.909 3.342 48.603", "Si -1.960 5.576 47.041", "Ni -0.011 2.228 49.360", "Si -0.004 2.224 51.691", "Si 3.842 4.449 50.157", "Ni 5.770 1.112 52.450", "Si 1.921 3.335 53.209", "Si 1.883 1.135 45.525", "Si 5.715 3.368 43.935", "Ni 7.661 0.022 46.274", "Si 7.684 0.008 48.603", "Si 3.814 2.242 47.041", "Ni 1.914 5.561 49.360", "Si 1.920 5.558 51.691", "Si 1.917 1.115 50.157", "Ni -0.004 4.446 52.450", "Si 7.695 0.001 53.209", "Si -0.042 4.468 45.525", "Si 7.640 0.033 43.935", "Ni 5.736 3.355 46.274", "Si 5.759 3.342 48.603", "Si 1.890 5.576 47.041", "Ni 3.839 2.228 49.360", "Si 3.845 2.224 51.691", "Si -0.008 4.449 50.157", "Ni 1.921 1.112 52.450", "Si 5.771 3.335 53.209"], "doped": ["Si 3.845 2.228 8.198", "Si 5.770 3.340 8.957", "Si -1.931 3.343 11.313", "Si -0.008 4.456 12.101", "Si -0.010 4.458 14.458", "Si 1.914 5.570 15.244", "Si 1.912 5.573 17.602", "Si 1.922 5.563 8.198", "Si -0.003 0.006 8.958", "Si 7.693 0.009 11.313", "Si 1.917 1.121 12.100", "Si 1.915 1.124 14.457", "Si 3.839 2.236 15.242", "Si 3.836 2.239 17.599", "Si -0.003 2.229 8.199", "Si 1.921 3.341 8.959", "Si 1.918 3.344 11.314", "Si 3.843 4.455 12.100", "Si 3.840 4.458 14.457", "Si -1.936 5.570 15.244", "Si -1.939 5.573 17.602", "Si -1.929 5.562 8.198", "Si 3.846 0.006 8.957", "Si 3.843 0.010 11.312", "Si 5.767 1.121 12.100", "Si 5.765 1.124 14.457", "Si -0.011 2.236 15.244", "Si -0.014 2.238 17.602", "H 3.842 2.230 6.703", "H 1.920 5.561 6.703", "H 0.000 2.229 6.704", "H -1.929 5.562 6.703", "Si 7.685 0.017 18.392", "Si 7.682 0.020 20.751", "Si 1.909 1.133 21.534", "Si 1.908 1.136 23.892", "Si 3.829 2.246 24.694", "Si 3.827 2.248 27.061", "Si 5.762 3.366 27.826", "Si 5.765 3.372 30.186", "Si -0.025 4.474 31.051", "Si -0.028 4.478 33.457", "Si 1.946 5.618 34.127", "Si 5.759 3.350 18.386", "Si -1.942 3.354 20.743", "Si -0.018 4.466 21.525", "Si -0.020 4.468 23.880", "Si 1.903 5.579 24.669", "Si 1.900 5.581 27.023", "Si 7.676 0.026 27.795", "Si 7.674 0.029 30.144", "Si 1.896 1.139 30.930", "Si 1.891 1.141 33.272", "Si 3.821 2.255 34.033", "Si 3.835 0.018 18.386", "Si 3.833 0.021 20.743", "Si 5.755 1.133 21.534", "Si 5.752 1.136 23.892", "Si -0.020 2.248 24.669", "Si -0.022 2.251 27.023", "Si 1.891 3.366 27.826", "Si 1.885 3.372 30.187", "Si 3.824 4.479 30.930", "Si 3.822 4.483 33.273", "Si -2.003 5.618 34.127", "Si 1.911 3.350 18.386", "Si 1.909 3.354 20.743", "Si 3.832 4.463 21.534", "Si 3.830 4.464 23.892", "Si -1.943 5.579 24.669", "Si -1.945 5.581 27.023", "Si 3.827 0.014 27.826", "Si 3.825 0.011 30.187", "Si 5.752 1.139 30.929", "Si 5.751 1.140 33.272", "Si -0.029 2.198 34.127", "Si 2.129 5.721 36.487", "C 7.673 0.031 37.153", "Si 7.653 0.044 39.160", "Ni 1.897 5.619 40.208", "Si 1.876 5.612 42.445", "Si 1.851 1.146 40.782", "Ni -0.059 4.493 43.180", "Si 3.824 2.254 36.376", "Si 5.744 3.363 37.121", "Si 5.709 3.373 39.453", "Ni 3.795 2.271 40.283", "Si 3.790 2.271 42.496", "Si -0.051 4.491 40.751", "Ni 1.861 1.159 43.224", "Si -2.184 5.722 36.487", "Si 3.823 0.036 37.121", "Si 3.799 0.062 39.453", "Ni -1.995 5.614 40.213", "Si -1.995 5.611 42.448", "Si 5.736 1.150 40.791", "Ni 3.789 4.497 43.224", "Si -0.026 1.988 36.487", "Si 1.903 3.363 37.122", "Si 1.887 3.373 39.453", "Ni -0.053 2.242 40.207", "Si -0.061 2.258 42.444", "Si 3.797 4.516 40.782", "Ni 5.714 1.160 43.230", "Si 5.736 1.143 45.532", "Si 1.865 3.382 43.929", "Ni 3.813 0.023 46.271", "Si 3.836 0.009 48.602", "Si -0.032 2.251 47.042", "Ni -1.932 5.565 49.363", "Si -1.929 5.558 51.691", "Si 5.769 1.118 50.157", "Ni 3.845 4.446 52.450", "Si 3.846 0.001 53.209", "Si 3.812 4.479 45.529", "Si 3.790 0.041 43.931", "Ni 1.886 3.366 46.270", "Si 1.911 3.347 48.601", "Si -1.958 5.585 47.043", "Ni -0.007 2.231 49.362", "Si -0.004 2.224 51.691", "Si 3.844 4.451 50.156", "Ni 5.770 1.112 52.450", "Si 1.921 3.335 53.209", "Si 1.885 1.142 45.528", "Si 5.721 3.384 43.931", "Ni 7.664 0.030 46.281", "Si 7.687 0.012 48.609", "Si 3.817 2.250 47.033", "Ni 1.917 5.565 49.362", "Si 1.920 5.558 51.691", "Si 1.920 1.118 50.156", "Ni -0.004 4.446 52.450", "Si 7.695 0.001 53.209", "Si -0.038 4.477 45.505", "Si 7.642 0.047 43.943", "Ni 5.745 3.369 46.271", "Si 5.765 3.348 48.602", "Si 1.892 5.584 47.042", "Ni 3.844 2.230 49.354", "Si 3.845 2.224 51.691", "Si -0.006 4.452 50.157", "Ni 1.921 1.112 52.450", "Si 5.771 3.335 53.209"]}, "notes_on_the_results": {"warnings": ["Inside NiSi₂, r²SCAN puts C 0.57 eV lower in place of Ni, so the main value from there isn't counted from its lowest site.", "In r²SCAN the segregation energy from NiSi₂ changes by −0.27 eV at the lower density, so the main value isn't a lone dopant's."]}, "run_times": ["r²SCAN relaxation in our DFT code, 15 runs (144 to 145 atoms): 108 to 464 s each on 16 vCPUs (AMD EPYC, Intel Xeon).", "search of the dopant's sites with the learned potential PET-MAD (144 atoms): 1,205 s on 16 vCPUs (AMD EPYC).", "r²SCAN single point in our DFT code, 28 runs (2 to 145 atoms): 3 to 373 s each on 16 vCPUs (AMD EPYC).", "HSE06 single point in our DFT code, 12 runs (144 atoms): 212 to 370 s each on 32 vCPUs (AMD EPYC).", "r²SCAN relaxation in our DFT code, 5 runs (576 atoms): 693 to 1,374 s each on 60 vCPUs (AMD EPYC, Intel Xeon).", "r²SCAN single point in our DFT code, 5 runs (576 atoms): 779 to 881 s each on 60 vCPUs (Intel Xeon).", "r²SCAN band edges of a bulk crystal in our DFT code, 2 runs (2 atoms): 5 s each on 16 vCPUs (AMD EPYC).", "HSE06 band edges of a bulk crystal in our DFT code (2 atoms): 7 s on 16 vCPUs (AMD EPYC)."]}